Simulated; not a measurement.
{"material": "Ni(111) on TiSi(001) (FeB structure)", "family": "metal films on ceramics with which they would react", "design": {"metal": "Ni(111)", "substrate": "TiSi(001)"}, "interface": "Ni(111) on TiSi(001) (FeB structure)", "metal_structure": "fcc", "model": "A clean film on a clean face, at 0 K. It is strained to a common cell with at least six of its atoms to a layer, and never to a smaller one or a multiple of that, even where the two lattices match, so it usually meets the face at many different sites. The work of adhesion is the work to part them, or twice the metal's surface energy if that is less. The contact angle follows from it by the Young–Dupré equation.", "method": "r²SCAN+rVV10 with PAW at 450 eV, in the DFT code. The learned potential PET-MAD searched for the face's reconstruction and the film's placing, and DFT relaxed the lowest that it found, with the ceramic's lower half held and the film's outer layers rigid. There is no dipole correction. Each material's crystal and surface energy, and an insulator's band edges, were calculated once beforehand, and aren't among this design's timed runs.", "check_against_measurements": {"summary": "This method failed its check. On 45 pairs that would react, changes in the work of adhesion were 1.3 J/m² from those of liquid drops, mostly read at second hand, where 0.45 was allowed and predicting none gives 0.94. Under half of the large changes had the right sign. The drops' works were divided by 0.78, for temperature. A real drop lies on the products of its reaction, while this film lies on the unreacted crystal. The angle was not scored, and the height and any barrier are unchecked.", "properties": {}}, "warnings": ["The pair was screened for reactions by a potential with no spin, which can miss this metal's."], "work_of_adhesion_J_per_m2": 3.74, "work_to_part_J_per_m2": 3.74, "work_to_part_before_sides_relax_J_per_m2": 4.35, "work_to_part_by_PET_MAD_J_per_m2": 3.82, "given_back_as_sides_relax_J_per_m2": {"film": 0.28, "ceramic": 0.33}, "contact_angle_degrees": 59, "metal_surface_energy_J_per_m2": 2.47, "ceramic_surface_energy_mean_of_both_faces_J_per_m2": 2.23, "first_layer_above_highest_ceramic_atom_angstrom": 1.67, "first_layer_to_nearest_ceramic_atom": {"Ni–Ti": {"least_angstrom": 2.33, "mean_angstrom": 2.76, "film_atoms": 9, "film_atoms_near_the_least": 4, "near_means_within_angstrom": 0.35}, "Ni–Si": {"least_angstrom": 2.22, "mean_angstrom": 2.32, "film_atoms": 9, "film_atoms_near_the_least": 9, "near_means_within_angstrom": 0.35}}, "in_the_top_angstrom_of_a_cell_of_the_bare_face": "2 Si and 1 Ti", "area_angstrom2": 47.1, "film_principal_strains": [0.0192, -0.0134], "angle_as_laid_between_film_shortest_in_plane_bond_and_face_shortest_repeat_degrees": 0.0, "k_mesh": [4, 4, 1], "crystals": ["TiSi is indexed in Pnma, with a = 6.490 Å, b = 3.627 Å, c = 4.982 Å, as DFT relaxed it. It started from the Materials Project's entry mp-7092, which PET-MAD relaxed first."], "structure_relaxed_by_PET_MAD": {"cell_angstrom": [[0.0, -7.255, 0.0], [6.49, -3.627, 0.0], [0.0, 0.0, 27.471]], "elements": ["Ti", "Ti", "Si", "Si", "Si", "Si", "Ti", "Ti", "Ti", "Ti", "Si", "Si", "Si", "Si", "Ti", "Ti", "Ti", "Ti", "Si", "Si", "Si", "Si", "Ti", "Ti", "Ti", "Ti", "Si", "Si", "Si", "Si", "Ti", "Ti", "Ni", "Ni", "Ni", "Ni", "Ni", "Ni", "Ni", "Ni", "Ni", "Ni", "Ni", "Ni", "Ni", "Ni", "Ni", "Ni", "Ni", "Ni", "Ni", "Ni", "Ni", "Ni", "Ni", "Ni", "Ni", "Ni", "Ni", "Ni", "Ni", "Ni", "Ni", "Ni", "Ni", "Ni", "Ni", "Ni"], "positions_angstrom": [[1.358, -6.347, 5.613], [1.358, -2.719, 5.613], [3.041, -4.533, 5.5], [3.041, -8.161, 5.5], [6.218, -4.533, 6.439], [6.218, -8.161, 6.439], [4.352, -6.347, 6.701], [4.352, -2.72, 6.701], [2.085, -4.534, 7.97], [2.085, -8.161, 7.97], [0.266, -6.348, 8.013], [0.266, -2.72, 8.013], [3.531, -6.348, 9.078], [3.531, -2.72, 9.078], [5.349, -4.534, 9.159], [5.349, -8.162, 9.159], [1.139, -6.348, 10.444], [1.167, -2.722, 10.424], [2.965, -4.531, 10.535], [2.965, -8.163, 10.536], [6.25, -4.588, 11.595], [6.248, -8.106, 11.595], [4.349, -6.347, 11.679], [4.402, -2.72, 11.701], [2.1, -4.504, 12.96], [2.099, -8.189, 12.963], [0.292, -6.346, 13.047], [0.903, -2.718, 14.338], [3.39, -6.345, 14.138], [3.646, -2.718, 14.216], [5.379, -4.677, 14.009], [5.381, -8.015, 14.012], [4.605, -11.135, 16.054], [2.411, -9.965, 16.06], [6.784, -12.303, 16.042], [4.6, -8.799, 16.052], [2.481, -7.559, 15.852], [6.8, -9.964, 15.418], [4.706, -13.593, 15.965], [2.483, -12.372, 15.845], [6.782, -14.883, 16.044], [5.375, -12.379, 18.006], [3.193, -11.183, 18.007], [7.519, -13.591, 18.033], [5.434, -9.963, 17.977], [3.192, -8.743, 18.008], [7.564, -11.145, 17.937], [5.374, -14.805, 18.006], [3.22, -13.59, 17.933], [7.567, -16.038, 17.937], [6.134, -13.591, 19.97], [3.971, -12.382, 19.97], [1.808, -11.173, 19.97], [6.134, -11.173, 19.97], [3.971, -9.964, 19.97], [1.808, -8.755, 19.97], [6.134, -8.755, 19.97], [3.971, -7.546, 19.97], [1.808, -6.336, 19.97], [4.692, -11.173, 21.971], [2.529, -9.964, 21.971], [6.856, -12.382, 21.971], [4.692, -8.755, 21.971], [2.529, -7.546, 21.971], [6.856, -9.964, 21.971], [4.692, -13.591, 21.971], [2.529, -12.382, 21.971], [6.856, -14.8, 21.971]]}, "structure_relaxed_by_DFT": {"cell_angstrom": [[0.0, -7.255, 0.0], [6.49, -3.627, 0.0], [0.0, 0.0, 27.471]], "elements": ["Ti", "Ti", "Si", "Si", "Si", "Si", "Ti", "Ti", "Ti", "Ti", "Si", "Si", "Si", "Si", "Ti", "Ti", "Ti", "Ti", "Si", "Si", "Si", "Si", "Ti", "Ti", "Ti", "Ti", "Si", "Si", "Si", "Si", "Ti", "Ti", "Ni", "Ni", "Ni", "Ni", "Ni", "Ni", "Ni", "Ni", "Ni", "Ni", "Ni", "Ni", "Ni", "Ni", "Ni", "Ni", "Ni", "Ni", "Ni", "Ni", "Ni", "Ni", "Ni", "Ni", "Ni", "Ni", "Ni", "Ni", "Ni", "Ni", "Ni", "Ni", "Ni", "Ni", "Ni", "Ni"], "positions_angstrom": [[1.358, -6.347, 5.613], [1.358, -2.719, 5.613], [3.041, -4.533, 5.5], [3.041, -8.161, 5.5], [6.218, -4.533, 6.439], [6.218, -8.161, 6.439], [4.352, -6.347, 6.701], [4.352, -2.72, 6.701], [2.085, -4.534, 7.97], [2.085, -8.161, 7.97], [0.266, -6.348, 8.013], [0.266, -2.72, 8.013], [3.531, -6.348, 9.078], [3.531, -2.72, 9.078], [5.349, -4.534, 9.159], [5.349, -8.162, 9.159], [1.128, -6.347, 10.44], [1.154, -2.72, 10.441], [2.967, -4.532, 10.532], [2.967, -8.163, 10.533], [6.238, -4.583, 11.601], [6.237, -8.111, 11.599], [4.348, -6.347, 11.685], [4.397, -2.72, 11.687], [2.106, -4.516, 12.94], [2.108, -8.175, 12.94], [0.278, -6.345, 13.043], [0.88, -2.715, 14.262], [3.4, -6.344, 14.116], [3.627, -2.718, 14.183], [5.356, -4.664, 13.992], [5.358, -8.024, 13.991], [4.618, -11.128, 16.058], [2.412, -9.961, 16.035], [6.79, -12.327, 16.042], [4.614, -8.799, 16.057], [2.494, -7.559, 15.855], [6.833, -9.964, 15.465], [4.704, -13.592, 15.985], [2.496, -12.364, 15.846], [6.788, -14.857, 16.043], [5.385, -12.374, 18.02], [3.204, -11.176, 18.011], [7.533, -13.592, 18.038], [5.442, -9.964, 17.987], [3.203, -8.752, 18.013], [7.573, -11.152, 17.945], [5.385, -14.81, 18.021], [3.224, -13.591, 17.948], [7.575, -16.033, 17.942], [6.136, -13.593, 19.983], [3.972, -12.384, 19.983], [1.809, -11.175, 19.983], [6.136, -11.175, 19.983], [3.972, -9.966, 19.983], [1.809, -8.757, 19.983], [6.136, -8.757, 19.983], [3.972, -7.548, 19.983], [1.809, -6.339, 19.983], [4.694, -11.175, 21.985], [2.53, -9.966, 21.985], [6.857, -12.384, 21.985], [4.694, -8.757, 21.985], [2.53, -7.548, 21.985], [6.857, -9.966, 21.985], [4.694, -13.593, 21.985], [2.53, -12.384, 21.985], [6.857, -14.802, 21.985]]}, "notes_on_the_results": {"warnings": ["By PET-MAD's energies of known phases, these two would react, by 0.42 eV an atom. This is their contact before any new phase has grown."]}, "run_times": ["search of a film's placings with PET-MAD (68 atoms): 46 s on 16 vCPUs (Intel Xeon).", "r²SCAN+rVV10 relaxation of a slab, 5 runs (32 to 68 atoms): 72 to 1,078 s each on 16 vCPUs (Intel Xeon)."]}